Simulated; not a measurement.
{"formula": "Zr2GeSiTe2", "space_group": "P-4m2", "property": "relaxed structure and formation energy", "method": {"name": "r²SCAN+rVV10", "program": "dft", "known_error": "On layered crystals in our tests, it missed measured formation enthalpies by 0.08 eV per atom and volumes by 1.9% on average. Its competing phases and elements may have used one too. Put on one zero, their energies agreed within 0.13 meV per atom in nine of ten, but about one magnetic run in fifty ended in another state."}, "notes": ["The values with spin–orbit coupling rest on a further run, with no atom moved. All the others leave it out.", "The hull is built from a list of measured and predicted phases of these elements, in the same method. Most of those were relaxed by a learned potential and then loosely by DFT, which in a few left the potential's cell as it was.", "In our tests the cohesive energies of 22 transition metals missed by 0.4 eV per atom on average, and a compound carries its elements' errors in proportion.", "The states at the Fermi level are averaged over about 0.1 eV.", "Our list of phases has no other structure of this formula, so none was compared."], "values": {"formation_energy_eV_per_atom": -0.913, "energy_above_hull_meV_per_atom": 4, "cohesive_energy_eV_per_atom": 5.22, "band_gap_eV": 0.0, "states_at_fermi_level_per_eV_per_atom": 0.19, "unenhanced_sommerfeld_coefficient_mJ_per_K2_per_mol_of_atoms": 0.46, "density_g_per_cm3": 6.6, "volume_Å3_per_atom": 22.59, "magnetic_order": "none", "formation_energy_with_spin_orbit_eV_per_atom": -0.91, "band_gap_with_spin_orbit_eV": 0.0, "states_at_fermi_level_with_spin_orbit_per_eV_per_atom": 0.2, "dimensions_of_bonding": 2, "is_polar": false, "nearest_neighbours_Å": {"Ge–Si": 2.63, "Zr–Ge": 2.84, "Zr–Te": 2.94}, "neighbours": {"Zr": "2 Ge at 2.84 Å, 2 Si at 2.84 Å, 4 Te at 2.94 Å and 4 Zr at 3.72 Å", "Ge": "4 Si at 2.63 Å and 4 Zr at 2.84 Å", "Si": "4 Ge at 2.63 Å and 4 Zr at 2.84 Å", "Te": "4 Zr at 2.94 Å"}, "shortest_distances_of_other_pairs_Å": {"Ge–Ge": 3.72, "Si–Si": 3.72}, "lowest_mixture_of_other_formulas": [{"formula": "ZrGeTe", "space_group": "P4/nmm", "share_of_atoms": 0.5, "formation_energy_eV_per_atom": -0.918, "structure_is_from": "the Materials Project"}, {"formula": "ZrSiTe", "space_group": "P4/nmm", "share_of_atoms": 0.5, "formation_energy_eV_per_atom": -0.916, "structure_is_from": "the Materials Project"}], "energy_above_that_mixture_meV_per_atom": 4}, "structure": {"cell": {"a": 3.724, "c": 9.775}, "sites": [["Zr", "2g", 0, 0.5, 0.219], ["Ge", "1a", 0, 0, 0], ["Si", "1b", 0.5, 0.5, 0], ["Te", "2g", 0, 0.5, 0.647]], "relaxed_in": "r²SCAN+rVV10", "before_relaxation": {"source": "a calculated one from the Open Quantum Materials Database", "space_group": "P-4m2", "cell": {"a": 3.754, "c": 9.551}, "sites": [["Zr", "2g", 0, 0.5, 0.2253], ["Ge", "1a", 0, 0, 0], ["Si", "1b", 0.5, 0.5, 0], ["Te", "2g", 0, 0.5, 0.6398]]}}, "notes_on_the_results": {"notes": ["DFT reaches this structure both by itself and after a learned potential has taken the relaxation's first steps. No distortion of lower symmetry was looked for, except any that an order of spins or orbitals brings, so the crystal may be unstable against one.", "Through its 4 Te, Zr shares edges with 4 Zr, and corners with 4 Zr (Zr–Te–Zr 127°). That count leaves out Ge and Si.", "The strongest bonds, judged by their lengths, form layers, and the shortest contact between those is Te–Te at 3.90 Å.", "The formation energy is relative to ω-Zr (lower in r²SCAN+rVV10 than its usual form), diamond Ge, diamond Si and trigonal Te.", "No lower state came from starting with parallel spins.", "It has no gap, as the valence and conduction bands overlap, by at least 0.54 eV.", "With spin–orbit coupling it has no gap, as the valence and conduction bands overlap by at least 0.52 eV. Without it there is none, as they overlap by at least 0.54 eV. The two overlaps come from different k-points, so a change in them needn't all be the coupling's."]}, "run_times": {"relaxation_and_ground_state": ["The learned potential PET-MAD, first guess at the structure, which DFT may not use (6 atoms): 10 s on 4 vCPUs (Intel Xeon).", "r²SCAN+rVV10 single point, 5 runs (6 atoms): from 13 s (72 k-points, spin-polarised) to 19 s (256 k-points, spin-polarised, light settings) on 4 vCPUs (AMD EPYC), summing to 73 s.", "r²SCAN+rVV10 relaxation, 3 runs (6 atoms): from 10 s (100 k-points, 4 steps) to 31 s (256 k-points, 7 steps) on 4 vCPUs (AMD EPYC), summing to 58 s.", "r²SCAN+rVV10 relaxation (6 atoms, 845 k-points, 7 steps): 17 s on 16 vCPUs (AMD EPYC).", "r²SCAN+rVV10 single point with band energies, 2 runs (6 atoms, 324 k-points): 7 s (bands at 164 k-points) and 13 s (bands at 494 k-points) on 16 vCPUs (AMD EPYC).", "r²SCAN+rVV10 single point with band energies, 2 runs (6 atoms, 324 k-points): 12 s (bands at 47 k-points) and 12 s (bands at 10 k-points) on 4 vCPUs (AMD EPYC).", "r²SCAN+rVV10 single point with density of states (6 atoms, 128 k-points, 1,024-point k-mesh for the density of states): 16 s on 4 vCPUs (AMD EPYC).", "r²SCAN+rVV10+SOC single point with density of states (6 atoms, 128 k-points, 1,024-point k-mesh for the density of states): 17 s on 16 vCPUs (AMD EPYC).", "r²SCAN+rVV10+SOC single point with band energies (6 atoms, 128 k-points, bands at 13 k-points): 9 s on 16 vCPUs (AMD EPYC).", "Together these used 29 vCPU-minutes."]}}